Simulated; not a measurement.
{"formula": "BaMgF4", "space_group": "Cmcm", "property": "infrared spectrum", "method": {"name": "r²SCAN, from the harmonic vibrations at Γ and the Born charges", "program": "dft", "known_error": "In our tests of r²SCAN on 200 measured infrared and Raman lines of 41 crystals, half of the frequencies were within 1.6% and nine in ten within 7%, soft ones worst, but no intensity was compared with a measurement."}, "notes": ["By symmetry, the optical modes are 5Ag + 4B1g + B2g + 5B3g, seen in Raman spectra alone; 6B1u + 6B2u + 4B3u, seen in infrared spectra alone; and 2Au, seen in neither.", "Only a few kinds of bond are examined in naming a mode's motion, so it may also stretch others.", "The lines are at their harmonic, transverse frequencies, and a negative one is imaginary. Stability away from Γ wasn't calculated. Intensities are areas, averaged over directions and for a mole of the formula as it's written. A relative one has the largest as 100, and is null where symmetry forbids the line. Brackets give the direction of the field that is absorbed. Only the main shares of the kinetic energy are given.", "The remaining notes are on the crystal's structure and ground state.", "A real form can lie above another if it is made at high pressure or temperature. DFT can also misrank two forms, as r²SCAN puts rutile above anatase, and hcp Co above bcc.", "The gap of a halide in r²SCAN is typically 25 to 35% too narrow, by our tests."], "caution": "Some of these results are doubtful; see the notes after them.", "values": {"infrared_active_lines": 16, "strongest_line_cm-1": null, "as_calculated_for_the_unstable_structure": {"strongest_line_cm-1": 247, "its_intensity_km_per_mol": 390, "total_intensity_km_per_mol": 1466, "highest_polar_longitudinal_frequency_cm-1": 611, "lines": [{"frequency_cm-1": -72, "symmetry": "B1u (∥ c)", "relative_intensity": 3, "raman_active": false, "kinetic_energy": "F 90%"}, {"frequency_cm-1": 80, "symmetry": "B2u (∥ b)", "relative_intensity": 29, "raman_active": false, "kinetic_energy": "F 50%, Ba 40%"}, {"frequency_cm-1": 82, "symmetry": "B1g", "relative_intensity": null, "raman_active": true, "kinetic_energy": "Ba 91%"}, {"frequency_cm-1": 82, "symmetry": "Ag", "relative_intensity": null, "raman_active": true, "kinetic_energy": "Ba 95%"}, {"frequency_cm-1": 85, "symmetry": "B3g", "relative_intensity": null, "raman_active": true, "kinetic_energy": "Ba 82%, F 15%"}, {"frequency_cm-1": 100, "symmetry": "B3u (∥ a)", "relative_intensity": 17, "raman_active": false, "kinetic_energy": "F 64%, Ba 27%"}, {"frequency_cm-1": 137, "symmetry": "B1u (∥ c)", "relative_intensity": 31, "raman_active": false, "kinetic_energy": "F 70%, Ba 25%"}, {"frequency_cm-1": 161, "symmetry": "B3g", "relative_intensity": null, "raman_active": true, "kinetic_energy": "F 88%"}, {"frequency_cm-1": 162, "symmetry": "B2u (∥ b)", "relative_intensity": 2, "raman_active": false, "kinetic_energy": "F 100%"}, {"frequency_cm-1": 166, "symmetry": "Au", "relative_intensity": null, "raman_active": false, "kinetic_energy": "F 100%"}, {"frequency_cm-1": 171, "symmetry": "Ag", "relative_intensity": null, "raman_active": true, "kinetic_energy": "F 87%"}, {"frequency_cm-1": 195, "symmetry": "B1g", "relative_intensity": null, "raman_active": true, "kinetic_energy": "Mg 69%, F 24%"}, {"frequency_cm-1": 203, "symmetry": "B1u (∥ c)", "relative_intensity": 13, "raman_active": false, "kinetic_energy": "F 92%"}, {"frequency_cm-1": 208, "symmetry": "B3g", "relative_intensity": null, "raman_active": true, "kinetic_energy": "F 89%"}, {"frequency_cm-1": 216, "symmetry": "B3u (∥ a)", "relative_intensity": 5, "raman_active": false, "kinetic_energy": "F 71%"}, {"frequency_cm-1": 223, "symmetry": "Au", "relative_intensity": null, "raman_active": false, "kinetic_energy": "F 100%"}, {"frequency_cm-1": 247, "symmetry": "B3u (∥ a)", "relative_intensity": 100, "raman_active": false, "kinetic_energy": "Mg 60%, F 39%", "motion": "stretches Mg–F"}, {"frequency_cm-1": 275, "symmetry": "Ag", "relative_intensity": null, "raman_active": true, "kinetic_energy": "F 88%"}, {"frequency_cm-1": 284, "symmetry": "B2g", "relative_intensity": null, "raman_active": true, "kinetic_energy": "F 100%"}, {"frequency_cm-1": 285, "symmetry": "B1g", "relative_intensity": null, "raman_active": true, "kinetic_energy": "F 79%, Mg 19%"}, {"frequency_cm-1": 293, "symmetry": "B1u (∥ c)", "relative_intensity": 13, "raman_active": false, "kinetic_energy": "F 81%, Mg 18%"}, {"frequency_cm-1": 299, "symmetry": "B2u (∥ b)", "relative_intensity": 17, "raman_active": false, "kinetic_energy": "F 71%, Mg 28%"}, {"frequency_cm-1": 327, "symmetry": "B3g", "relative_intensity": null, "raman_active": true, "kinetic_energy": "F 86%"}, {"frequency_cm-1": 332, "symmetry": "B2u (∥ b)", "relative_intensity": 15, "raman_active": false, "kinetic_energy": "F 95%"}, {"frequency_cm-1": 336, "symmetry": "Ag", "relative_intensity": null, "raman_active": true, "kinetic_energy": "F 81%, Mg 17%"}, {"frequency_cm-1": 349, "symmetry": "B1g", "relative_intensity": null, "raman_active": true, "kinetic_energy": "F 92%", "motion": "stretches Mg–F"}, {"frequency_cm-1": 360, "symmetry": "B3u (∥ a)", "relative_intensity": 10, "raman_active": false, "kinetic_energy": "F 94%", "motion": "stretches Mg–F"}, {"frequency_cm-1": 370, "symmetry": "B1u (∥ c)", "relative_intensity": 21, "raman_active": false, "kinetic_energy": "F 78%, Mg 22%", "motion": "stretches Mg–F"}, {"frequency_cm-1": 449, "symmetry": "B2u (∥ b)", "relative_intensity": 18, "raman_active": false, "kinetic_energy": "F 79%, Mg 21%", "motion": "stretches Mg–F"}, {"frequency_cm-1": 499, "symmetry": "B3g", "relative_intensity": null, "raman_active": true, "kinetic_energy": "Mg 77%, F 23%", "motion": "stretches Mg–F"}, {"frequency_cm-1": 516, "symmetry": "Ag", "relative_intensity": null, "raman_active": true, "kinetic_energy": "Mg 60%, F 39%", "motion": "stretches Mg–F"}, {"frequency_cm-1": 551, "symmetry": "B1u (∥ c)", "relative_intensity": 51, "raman_active": false, "kinetic_energy": "F 58%, Mg 42%", "motion": "stretches Mg–F"}, {"frequency_cm-1": 560, "symmetry": "B2u (∥ b)", "relative_intensity": 33, "raman_active": false, "kinetic_energy": "F 72%, Mg 28%", "motion": "stretches Mg–F"}]}}, "structure": {"cell": {"a": 4.153, "b": 14.263, "c": 5.751}, "sites": [["Ba", "4c", 0, 0.3563, 0.25], ["Mg", "4c", 0, 0.0914, 0.25], ["F", "4a", 0, 0, 0], ["F", "4c", 0, 0.5843, 0.25], ["F", "8f", 0, 0.1869, 0.0114]], "relaxed_in": "r²SCAN", "starting_structure": "a calculated one from the Materials Project"}, "ground_state": {"method": "r²SCAN", "program": "dft", "energy_above_hull_meV_per_atom": 12, "magnetic_order": "none"}, "notes_on_the_results": {"notes": ["No line or strength counts as a value, since the structure is unstable.", "The Born charges, as means over directions and each element's atoms, are 2.64 for Ba, 1.99 for Mg and −1.16 for F.", "An imaginary frequency means that in r²SCAN the crystal would distort along that vibration. Moving the atoms along the vibration at 72i cm⁻¹ would lower the space group to Cmc2_1.", "The remaining notes are on the crystal's structure and ground state.", "Another structure of this formula, a measured one (COD 2104451) in space group Cmc2_1, lies 8 meV per atom below the crystal."]}, "run_times": {"this_property": ["r²SCAN DFPT Γ-point phonons, permittivity and Born charges with their ground state (12 atoms, 48 k-points, further k-points of its own for the field's response): 20 s on 16 vCPUs (AMD EPYC)."]}}